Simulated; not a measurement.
{"reaction": "TiCl3(OH) → TiCl2(OH) + Cl", "what": "Loss of Cl from trichloro(hydroxo)titanium as a radical, in the gas", "ligands": {"OH": "hydroxo"}, "about": "Each species is calculated as one uncharged molecule in vacuum, in its lowest form found, whatever its form in a real solid, liquid or vapour. Molecules are chosen to fill series, and some have never been made.", "series": ["Loss of Cl from MCl3(OH) as a radical, in the gas", "Loss of X from Ti(OH)X3 as a radical, in the gas", "Loss of Cl from TiCl3Z as a radical, in the gas", "Loss of Cl from TiClₙ(OH)₄₋ₙ as a radical, in the gas"], "method": {"program": "The DFT code, in Gaussian basis sets, with all electrons and scalar relativity (X2C).", "structures": "Shapes, conformers and spins were searched with the learned potential OrbMol-v2. The lowest few of each spin were then relaxed in PBE0-D3(BJ), which also gave the harmonic vibrations. That used x2c-TZVPPall on C and H, and the energies' basis on other atoms.", "energies": "Single points on those structures, each with a search for lower electronic states, in x2c-TZVPPall (quadruple zeta from K on) with added diffuse functions, and with no counterpoise correction. Open shells are unrestricted, and so is a singlet where that lowers it. Each species has the spin that is lowest in ωB97M-V, which is the main method. ωB97M(2) is a double hybrid. Its second-order term can fail badly for a partly filled d shell, above all in the first row.", "CCSD(T)": "On restricted Hartree–Fock orbitals, in x2c-TZVPPall, plus MP2's change on going to x2c-QZVPPall with added diffuse functions. Hf to Hg instead have cc-pwCVTZ-PP and cc-pwCVQZ-PP, with core potentials. The valence is correlated, with any shells just under it, and the rest is frozen. It isn't extrapolated to a complete basis.", "thermal_terms": "An ideal gas at 1 bar, of rigid rotors with PBE0-D3(BJ)'s unscaled harmonic vibrations. The entropy of modes under about 100 cm⁻¹ is damped by Grimme's formula. Only one conformer counts, so entropies and free energies of floppy molecules are rough. All the methods share these terms, and the spin–orbit shift.", "charges_and_bond_orders": "Intrinsic charges and spin populations come from the DFT code's own form of intrinsic atomic orbitals, and bond orders are Wiberg–Mayer indices in similar orbitals.", "spin_orbit_coupling": "Only degenerate radicals' first-order lowering is counted, from their PBE0 orbitals, or for a free atom from the DFT code's built-in PBE atom."}, "check_against_measurements": "On 30 measured transition metals' bond enthalpies (nearly all to F, Cl or methyl, and none of them to Zr or Hf), ωB97M-V is off by a mean of 18 kJ/mol (4.8%), and passes the marks that were set beforehand. Its changes between like molecules are 23% off, and 47 of the 49 clear ones have the right sign. The other methods' mean errors are PBE0-D3(BJ) 3.7%, r²SCAN-D4 6.2%, ωB97M(2) 5.3%, CCSD(T) 3.8% on 25. CCSD(T)'s leaves out 1 case with a free Cu atom or opposed spins, withheld by a rule made after this check showed that such values can be far off.", "check_of_the_search": "Of 139 random reactions that were searched again, with 2.5 times the effort and other random starts, 0 of 263 species and 2 of 32 saddles came out over 4 kJ/mol lower. The largest fall in a barrier was 41 kJ/mol (13%). The reaction enthalpies moved by a mean of 0.1 kJ/mol (0.04%). That leaves out 1 whose repeat hadn't ended.", "products_less_reactants": {"enthalpy_at_298_K_kJ_per_mol": {"ωB97M-V": 360.8, "PBE0-D3(BJ)": 376.8, "r²SCAN-D4": 411.7, "ωB97M(2)": 381.0, "CCSD(T)": 377.8}, "agreement": "The 5 values agree on its sign. They span 51 kJ/mol, or 14% of ωB97M-V's.", "its_parts_kJ_per_mol": {"ωB97M-V electronic energy": 366.9, "spin–orbit shift": -3.7, "PBE0-D3(BJ) zero-point energy": -5.3, "heating to 298 K": 2.8}, "PBE0-D3(BJ)_entropy_at_298_K_J_per_mol_K": 137, "ωB97M-V_Gibbs_energy_at_1_bar_kJ_per_mol": {"298 K": 320, "500 K": 293, "700 K": 266}, "D3(BJ)_dispersion's_part_of_PBE0's_value_kJ_per_mol": 8.0}, "the_broken_bond_in_PBE0-D3(BJ)": {"ligand": "Cl", "distances_Å": {"Ti–Cl": 2.18}, "bond_order": 1.02, "relaxed_force_constant_N_per_m": 249, "ligand's_intrinsic_charge_e": -0.34, "ligand's_Bader_charge_e": -0.55, "electronic_energy_to_part_the_unrelaxed_fragments_kJ_per_mol": 422, "their_relaxation_afterwards_kJ_per_mol": {"the rest": -39, "the ligand": 0}}, "ceilings_on_the_rate": {"method": "A rough ceiling, as no path was searched: the equilibrium constant, times the rate at which the two products would rejoin if every collision of hard spheres 5 Å across did so, and at most kT/h. A barrier to rejoining, a change of spin or the need to line up makes the real rate lower, perhaps by powers of ten. It's the forward rate alone, in the high-pressure limit, so a small molecule at a reactor's pressure can be far slower, and a surface far faster. The rates aren't checked against measurements, and an error of 10 kJ/mol changes one 8-fold at 300 °C. The methods share their entropies, whose error can be tenfold too, and isn't in the spread.", "200 °C": {"log10_of_the_rate_per_s": {"ωB97M-V": -22.9, "PBE0-D3(BJ)": -24.6, "r²SCAN-D4": -28.5, "ωB97M(2)": -25.1, "CCSD(T)": -24.7}, "spread_across_methods_in_powers_of_ten": 5.6, "in_ωB97M-V": {"set_by": "the products' parting", "ΔH_kJ_per_mol": 361, "log10_of_the_prefactor_of_exp(−ΔH/RT)_per_s": 17.0}}, "300 °C": {"log10_of_the_rate_per_s": {"ωB97M-V": -16.0, "PBE0-D3(BJ)": -17.4, "r²SCAN-D4": -20.6, "ωB97M(2)": -17.8, "CCSD(T)": -17.5}, "spread_across_methods_in_powers_of_ten": 4.6, "in_ωB97M-V": {"set_by": "the products' parting", "ΔH_kJ_per_mol": 361, "log10_of_the_prefactor_of_exp(−ΔH/RT)_per_s": 16.9}}, "400 °C": {"log10_of_the_rate_per_s": {"ωB97M-V": -11.1, "PBE0-D3(BJ)": -12.3, "r²SCAN-D4": -15.1, "ωB97M(2)": -12.7, "CCSD(T)": -12.4}, "spread_across_methods_in_powers_of_ten": 4.0, "in_ωB97M-V": {"set_by": "the products' parting", "ΔH_kJ_per_mol": 361, "log10_of_the_prefactor_of_exp(−ΔH/RT)_per_s": 16.9}}}, "species": [{"species": "TiCl3(OH)", "name": "trichloro(hydroxo)titanium", "formula": "HCl3OTi", "spin": "singlet", "starts_relaxed": {"by the learned potential": 24, "by DFT, until clearly higher": 3}, "in_PBE0-D3(BJ)": {"bonds_to_the_centre": [{"ligand": "Cl", "count": 3, "distances_Å": {"Ti–Cl": 2.18}, "bond_order": 1.02, "relaxed_force_constant_N_per_m": 249, "ligand's_intrinsic_charge_e": -0.34}, {"ligand": "OH", "count": 1, "distances_Å": {"Ti–O": 1.748}, "bond_order": 1.16, "relaxed_force_constant_N_per_m": 378, "ligand's_intrinsic_charge_e": -0.27}], "angles_degrees": {"Cl–Ti–Cl": [109, 110], "Cl–Ti–O": [109]}, "centre's_charge_e": {"intrinsic": 1.29, "Bader": 2.16}, "dipole_moment_D": 2.44, "highest_filled_level_eV": -9.28, "orbital_gap_eV": 6.05, "zero_point_energy_kJ_per_mol": 43.7, "entropy_at_298_K_J_per_mol_K": 380, "strongest_harmonic_infrared_bands_[cm⁻¹,km/mol]": [[296, 133], [495, 159], [509, 182], [825, 173], [3937, 343]], "atoms_Å": "Ti 0.000 0.000 0.000; Cl 0.351 -1.469 -1.571; Cl -0.034 2.014 -0.833; Cl -1.900 -0.457 0.965; O 1.283 -0.111 1.182; H 1.710 -0.722 1.782"}}, {"species": "TiCl2(OH)", "name": "dichloro(hydroxo)titanium", "formula": "HCl2OTi", "spin": "doublet", "⟨S²⟩_in_ωB97M-V": 0.752, "starts_relaxed": {"by the learned potential": 24, "by DFT, until clearly higher": 5}, "in_PBE0-D3(BJ)": {"bonds_to_the_centre": [{"ligand": "Cl", "count": 2, "distances_Å": {"Ti–Cl": 2.213}, "bond_order": 0.92, "relaxed_force_constant_N_per_m": 228, "ligand's_intrinsic_charge_e": -0.45}, {"ligand": "OH", "count": 1, "distances_Å": {"Ti–O": 1.759}, "bond_order": 1.1, "relaxed_force_constant_N_per_m": 471, "ligand's_intrinsic_charge_e": -0.35}], "angles_degrees": {"Cl–Ti–Cl": [121], "Cl–Ti–O": [120]}, "centre's_charge_e": {"intrinsic": 1.25, "Bader": 1.88}, "centre's_intrinsic_spin_population": 1.07, "dipole_moment_D": 2.96, "highest_filled_level_eV": -7.05, "orbital_gap_eV": 4.49, "zero_point_energy_kJ_per_mol": 38.4, "entropy_at_298_K_J_per_mol_K": 352, "strongest_harmonic_infrared_bands_[cm⁻¹,km/mol]": [[313, 136], [390, 26], [490, 172], [815, 234], [3991, 341]], "atoms_Å": "Ti 0.000 0.000 0.000; Cl -0.557 0.900 -1.943; Cl 2.044 -0.778 0.334; O -1.192 -0.098 1.289; H -1.837 -0.151 1.988"}}, {"species": "Cl", "name": "chlorine atom", "formula": "Cl", "smiles": "[Cl]", "spin": "doublet", "⟨S²⟩_in_ωB97M-V": 0.752}], "run_times": ["search over shapes, conformers and spins, with the learned potential OrbMol-v2, 2 runs (5 to 6 atoms): 21 to 23 s each on 4 vCPUs (AMD EPYC).", "PBE0-D3(BJ) relaxations and vibrations, in the DFT code, 3 runs (1 to 6 atoms): 5 to 825 s each on 4 vCPUs (AMD EPYC, Intel Xeon).", "single points in four functionals, with PBE0's charges and bond orders, in the DFT code, 3 runs (1 to 6 atoms): 7 to 120 s each on 4 vCPUs (AMD EPYC, Intel Xeon).", "CCSD(T) in a triple-zeta basis, and MP2 in a quadruple-zeta one, in the DFT code, 2 runs (5 to 6 atoms): 34 to 165 s each on 8 vCPUs (AMD EPYC).", "CCSD(T) in a triple-zeta basis, and MP2 in a quadruple-zeta one, in the DFT code (1 atoms): 4 s on 4 vCPUs (AMD EPYC).", "PBE0-D3(BJ) single points of the two unrelaxed fragments, in the DFT code (5 atoms): 12 s on 4 vCPUs (AMD EPYC)."]}